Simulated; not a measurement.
{"formula": "Rb2PtI4", "space_group": "I4/mmm", "property": "refractive index and optical absorption", "method": {"name": "r²SCAN+rVV10 by independent particles, moved to HSE06's gap, without excitons, local fields, phonons or spin–orbit coupling", "program": "dft", "known_error": "In our tests on 54 crystals with direct gaps over 1.2 eV, it missed the refractive index measured below the gap by 3% on average, while Abbe numbers were about a quarter too high, and absorption near the edge was often only half the measured."}, "notes": ["If p, d or f levels of Pt and I form a band edge, spin–orbit coupling mixes them, which can brighten a weak or forbidden transition, though not one that parity forbids, and can shrink the spread between polarisations.", "The onsets share the error of HSE06's gap. In our tests on nine compounds of Pd, Pt or Ir without moments, none an oxide, fluoride or chloride, HSE06 missed the measured gap by 0.3 eV on average, either way.", "Coordinates of k are in the reciprocal axes of the conventional cell.", "The remaining notes are on the crystal's structure and ground state.", "In our tests on compounds of Rh, Ir, Pd, Pt or Au with oxygen or a halogen, the gap in r²SCAN+rVV10 was typically 30 to 50% narrower than HSE06's, which may itself be too wide.", "With spin–orbit coupling a gap in r²SCAN+rVV10 is usually too narrow, so it needn't be nearer the real one than the gap without."], "caution": "Some of these results are doubtful; see the notes after them.", "structure": {"cell": {"a": 8.027, "c": 9.54}, "sites": [["Rb", "4d", 0, 0.5, 0.25], ["Pt", "2a", 0, 0, 0], ["I", "8h", 0.2316, 0.2316, 0]], "relaxed_in": "r²SCAN+rVV10", "starting_structure": "a calculated one from the Alexandria database"}, "values": {"refractive_index_at_long_wavelengths": 1.93, "electronic_permittivity": 3.73, "refractive_index_at_589_nm": 2.01, "refractive_index_at_589_nm_by_polarisation": {"across c": 2.12, "along c": 1.77}, "birefringence_at_long_wavelengths": 0.284, "birefringence_at_589_nm": 0.353, "abbe_number": null, "onset_of_direct_absorption_at_1_per_μm_eV": 3.33, "onset_above_band_gap_eV": 0.94, "onset_of_direct_absorption_at_10_per_μm_eV": 3.55, "direct_absorption_at_589_nm_per_μm": 0, "efficiency_of_an_ideal_solar_cell_0.5_μm_thick_by_direct_absorption_percent": 2.2}, "ground_state": {"method": "r²SCAN+rVV10", "program": "dft", "energy_above_hull_meV_per_atom": 46, "magnetic_order": "none"}, "notes_on_the_results": {"notes": ["Every transition is moved up by 0.88 eV, which makes the least direct gap 2.50 eV, as in HSE06. The band gap in HSE06 is 2.39 eV, and without phonons nothing is absorbed between the two.", "The transition across r²SCAN+rVV10's least direct gap, at the zone-boundary point k = (0.5, 0.5, 0), is forbidden or nearly so: its Kane energy 2|p|²/m is under 0.01 eV. The first transition at that point whose mean Kane energy is 1 eV or more lies 2.31 eV higher.", "Direct absorption that is under 1 per μm, but can still matter in a thick piece, begins at the least direct gap of 2.50 eV.", "Some polarisation reaches 1 per μm at 3.30 eV, and at 4.98 eV all of them do, a spread of 1.68 eV. By axis, it is first reached at 3.30 eV across c and 4.98 eV along c. In between, the strongest absorption falls back to 1.6 per μm, at 4.74 eV.", "Up to 10 eV, the mean ε₂, smoothed by 0.1 eV, has peaks of 2.6 at 4.0 eV, 3.5 at 5.3 eV and 6.3 at 8.3 eV.", "The mean index rises by 0.0722 from 656 to 486 nm, for an Abbe number of 14.0, which doesn't count, since the crystal absorbs at or near those wavelengths.", "Sunlight (AM1.5G) offers 7.6 mA/cm² above the band gap of 2.39 eV, of which a film 500 nm thick on a mirror, with no reflection at its front, absorbs 1.1 by direct transitions. With only the radiative loss of a perfect absorber with that gap, a film's efficiency would be 2.2%.", "Spin–orbit coupling, which is left out, narrows the least direct gap by 0.20 eV, and may move the onsets by as much."]}, "run_times": {"this_property": ["HSE06 single point with band energies (7 atoms, 3×3×3 k-mesh, bands at 5 k-points): 27 s on 16 vCPUs (Intel Xeon).", "r²SCAN+rVV10 single point with independent-particle optics (7 atoms, 75 k-points, 108 bands, k·p interpolation between the k-points): 31 s on 4 vCPUs (AMD EPYC).", "r²SCAN+rVV10 single point with independent-particle optics (7 atoms, 75 k-points, 1 k-point for the optics, 22 empty bands): 16 s on 4 vCPUs (AMD EPYC).", "Together these used 10 vCPU-minutes."]}}